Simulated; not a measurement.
{"formula": "ThRu3C", "space_group": "Pm-3m", "property": "optical response and colour of a metal", "method": {"name": "r²SCAN", "program": "dft", "known_error": "In our tests on 21 metals, its reflectance near 633 nm missed the measured one by 4 percentage points in the median, but by 19 to 28 in copper, TiN and AuAl₂, and in an earlier test by 38 in VN."}, "notes": ["The spectrum is that of independent particles, without local fields or spin–orbit coupling. The free electrons' damping isn't calculated, but taken as 0.1 eV. The transitions between bands are smeared by 0.1 eV, and their lifetimes, which would smooth peaks and dips, are left out.", "A reflectance is a flat surface's at normal incidence, and the colour is that of its mirror reflection in daylight. They and ε are means over polarisations. The film is free-standing and has that mean ε, and the sunlight is AM1.5G. The sphere is far smaller than the wavelength, and a value for a range is a mean over photon energy. The dip is the lowest clear local minimum from 390 to 750 nm, and its place is only rough.", "The lowest plasmon is taken as the first energy at which ε₁ rises through zero with an ε₂ under 2, or under 5 if that zero is sharp. The strongest peak of energy loss can lie far higher. Over 8 eV ε₁ often grazes zero, so the plasmon can be many eV wide, and another zero could have counted. Its energy hasn't been tested against measurement."], "structure": {"cell": {"a": 4.21}, "sites": [["Th", "1a", 0, 0, 0], ["Ru", "3c", 0, 0.5, 0.5], ["C", "1b", 0.5, 0.5, 0.5]], "relaxed_in": "r²SCAN", "starting_structure": "a calculated one from the Materials Project"}, "values": {"unscreened_plasma_energy_of_free_electrons_eV": 4.79, "lowest_plasmon_eV": 12.79, "interband_onset_eV": null, "reflectance_percent": {"450 nm": 46, "550 nm": 44, "633 nm": 45, "650 nm": 45}, "permittivity_at_633_nm": {"ε1": 10, "ε2": 17}, "dip_in_reflectance": {"wavelength_nm": 490, "reflectance_percent": 42}, "interband_ε2": {"0.5 eV": 32, "0.75 eV": 32, "1 eV": 23, "1.25 eV": 17, "1.5 eV": 16, "2 eV": 16, "3 eV": 20, "5 eV": 19}, "colour_CIELAB": {"L*": 72, "a*": 2, "b*": -1, "C*": 3}, "sunlight_absorbed_by_an_opaque_piece_percent": 50, "daylight_through_a_10_nm_film_percent": 27, "absorption_of_a_small_sphere_in_water_um2_per_um3": {"400 to 700 nm": 8.9, "700 to 1350 nm": 6.4}, "mean_interband_ε2_from_800_to_2500_nm": 24}, "ground_state": {"method": "r²SCAN", "program": "dft", "energy_above_hull_meV_per_atom": 0, "magnetic_order": "none"}, "notes_on_the_results": {"notes": ["The mean ε₁ first rises through zero at 1.16 eV, but with an ε₂ of 19 that is too damped to count as a plasmon. The lowest zero that is sharp, or has little loss, is the plasmon at 12.79 eV.", "Up to 8 eV, the mean ε₂ of the transitions between bands has local peaks of 34 at 0.6 eV, 20 at 3.0 eV, 28 at 4.0 eV and 25 at 5.2 eV. It is already over 1 at 0.3 eV, the lowest energy that is looked at, so no onset is given. A clear window, in which it stays under 1 just above the plasmon, is looked for only where the plasmon lies under 5 eV.", "Between 0.5 and 5 eV, a small sphere of it in water absorbs with its most prominent peak at 3.25 eV, where its cross-section for each volume is 15 μm² per μm³ and ε is 7.2 + 15i. By 5 eV that cross-section has risen further, to 26. The sphere's plasmon needs ε₁ near −3.5 and a small ε₂."]}, "run_times": {"this_property": ["r²SCAN single point with independent-particle optics (5 atoms, 864 k-points, 51 empty bands): 1.8 min on 4 vCPUs (AMD EPYC)."]}}